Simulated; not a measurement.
{"formula": "Y2GeCl2", "space_group": "R-3m", "property": "refractive index and optical absorption", "method": {"name": "r²SCAN+rVV10 by independent particles, moved to HSE06's gap, without excitons, local fields, phonons or spin–orbit coupling", "program": "dft", "known_error": "In our tests on 54 crystals with direct gaps over 1.2 eV, it missed the refractive index measured below the gap by 3% on average, while Abbe numbers were about a quarter too high, and absorption near the edge was often only half the measured."}, "notes": ["Local fields would lower the index and the absorption most for light polarised perpendicular to its layers. In our tests on four layered semiconductors, that index less the one within the layers was 0.2 to 0.6 too high, so a large birefringence may be half the real one, and a small one many times too small or of the wrong sign.", "Coordinates of k are in the reciprocal axes of the conventional cell."], "caution": "The crystal's structure or ground state is in some doubt; see the notes after the results.", "values": {"refractive_index_at_long_wavelengths": 3.32, "electronic_permittivity": 11.0, "refractive_index_at_589_nm": 2.23, "refractive_index_at_589_nm_by_polarisation": {"across c": 2.04, "along c": 3.21}, "birefringence_at_long_wavelengths": 0.992, "birefringence_at_589_nm": 1.168, "abbe_number": null, "onset_of_direct_absorption_at_1_per_μm_eV": 1.03, "onset_above_band_gap_eV": 0.54, "onset_of_direct_absorption_at_10_per_μm_eV": 1.05, "direct_absorption_at_589_nm_per_μm": 38, "efficiency_of_an_ideal_solar_cell_0.5_μm_thick_by_direct_absorption_percent": 9.5}, "structure": {"cell": {"a": 4.06, "c": 27.629}, "sites": [["Y", "6c", 0, 0, 0.3917], ["Ge", "3a", 0, 0, 0], ["Cl", "6c", 0, 0, 0.2186]], "relaxed_in": "r²SCAN+rVV10", "starting_structure": "a calculated one, made by putting other elements into a structure from the Materials Project or the Crystallography Open Database and relaxing it with the learned potential PET-OMat"}, "ground_state": {"method": "r²SCAN+rVV10", "program": "dft", "energy_above_hull_meV_per_atom": 0, "magnetic_order": "none"}, "notes_on_the_results": {"notes": ["Every transition is moved up by 0.27 eV, which makes the least direct gap 1.03 eV, as in HSE06. The band gap in HSE06 is 0.49 eV, and without phonons nothing is absorbed between the two.", "The transition across r²SCAN+rVV10's least direct gap, at the zone-boundary point k = (0, 0.5, 1), is allowed: its Kane energy 2|p|²/m is 1.67 eV, as a mean over polarisations (2.5 across c and 0.00 along c).", "Some polarisation reaches 1 per μm at 1.03 eV, and at 1.80 eV all of them do, a spread of 0.78 eV. By axis, it is first reached at 1.03 eV across c and 1.80 eV along c.", "Up to 8 eV, the mean ε₂, smoothed by 0.1 eV, has peaks of 15 at 1.2 eV, 6.7 at 5.3 eV and 5.5 at 6.9 eV.", "Light of 589 nm lies above the direct gap, so the index there is the real part of a complex one, which we haven't tested and which can change fast with the wavelength. The mean index doesn't rise from 656 nm to 486, where it is 2.68 and 2.05, so it has no Abbe number.", "Sunlight (AM1.5G) offers 66.8 mA/cm² above the band gap of 0.49 eV, of which a film 500 nm thick on a mirror, with no reflection at its front, absorbs 46.8 by direct transitions. With only the radiative loss of a perfect absorber with that gap, a film's efficiency would be 9.5%. With so indirect a gap a real film also absorbs with a phonon's help, as silicon does, and could be far more efficient.", "The onsets share the error of HSE06's gap. In our tests on 27 semiconductors to which it gave under 1 eV, HSE06 missed the measured gap by 0.2 eV on average.", "The remaining notes are on the crystal's structure and ground state.", "In r²SCAN+rVV10, a gap as narrow as this crystal's is often half the real one, or less."]}, "run_times": {"this_property": ["HSE06 single point with band energies (5 atoms, 121 k-points, bands at 3 k-points): 18 s on 16 vCPUs (Intel Xeon).", "r²SCAN+rVV10 single point with independent-particle optics (5 atoms, 338 k-points, 169-point k-mesh for the optics, 60 bands, k·p interpolation between the k-points): 42 s on 4 vCPUs (Intel Xeon).", "r²SCAN+rVV10 single point with independent-particle optics (5 atoms, 338 k-points, 1 k-point for the optics, 19 empty bands): 19 s on 4 vCPUs (Intel Xeon).", "Together these used 8.9 vCPU-minutes."]}}